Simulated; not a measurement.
{"material": "amorphous B₀.₈Ti₀.₂O₁.₃₇N₀.₁₅ on Si", "family": "amorphous insulators on silicon, germanium and other cubic channels", "design": {"channel": "Si", "host": "B", "guest": "Ti", "share": 0.2, "nitrogen": 0.1}, "what": "one cell of amorphous B₀.₈Ti₀.₂O₁.₃₇N₀.₁₅", "formula": "Ti10B40N8O68", "method": "Quenched from the melt with the learned potential PET-MAD, which also gave the vibrations, and relaxed with its cell in r²SCAN (our DFT code). The gap with vibrations is from one snapshot, so its difference from the gap at rest is noisy. A gap is at Γ. It passes over one filled level for every 20 anions, and up to as many empty ones that are spread over fewer than ten atoms. The optical permittivity is from r²SCAN in VASP.", "check_against_measurements": {"summary": "This method failed its check, against internal photoemission from one group on 12 channels and photoemission from seven groups on silicon. Between channels, a change in the insulator's conduction edge over the channel's valence edge was 0.68 eV off (root mean square), where 0.5 was allowed and predicting no change gives 0.70. A change of insulator was 0.69 eV off for electrons, against 0.64, and 0.87 for holes, against 0.92. Without silica, both were about twice as far off as predicting no change. Against internal photoemission, the conduction edges of insulators other than silica lay 0.5 eV too low on silicon, on average, and 0.5 eV too high on germanium. Barriers for holes were 0.7 eV too high on average, and Al₂O₃'s and HfO₂'s on silicon 0.9 to 2.3 eV too high. Nine of the alloy channels weren't compared, SiGe among them. The channel's gap, which the barrier for electrons subtracts, is unchecked, as are the density, the permittivity and the bonds.", "properties": {}}, "caveats": ["By our own rule, a cell is partly crystallised if its cations' strongest Bragg peak is over half a perfect crystal's. Glassy ones have 0.15 to 0.4 of it, and some lie between.", "The hybrid's gaps of these glasses can miss those of real films by about 2 eV either way. Silica's is 9.9 eV against a measured 8.9 (Afanas'ev and Stesmans, 2000)."], "quench_ps": 13.8, "partly_crystallised": false, "density_g_cm3": 2.077, "optical_permittivity_zz": 2.621, "gap_ev": {"r2scan": 3.628, "hse06": 4.794, "dielectric_dependent_pbe0": 6.859, "dielectric_dependent_pbe0_with_vibrations": 6.539}, "cations": {"B": {"anions_around": 3.0, "median_bond_angstrom": 1.376}, "Ti": {"anions_around": 5.0, "median_bond_angstrom": 1.883}}, "largest_force_left_ev_angstrom": 0.046, "structure_from_learned_potential": {"lattice_angstrom": [[11.96, 0.0, 0.0], [0.0, 11.96, 0.0], [0.0, 0.0, 11.96]], "sites_fractional": [["O", 0.818, 0.9769, 0.8854], ["O", 0.7531, 0.5999, 0.1519], ["Ti", 0.2557, 0.2453, 0.0457], ["O", 0.3623, 0.4991, 0.9595], ["B", 0.5784, 0.0868, 0.5451], ["Ti", 0.9951, 0.5456, 0.3126], ["O", 0.5687, 0.1359, 0.0973], ["B", 0.9145, 0.8905, 0.2969], ["B", 0.9323, 0.297, 0.2418], ["O", 0.4546, 0.5938, 0.6179], ["O", 0.1645, 0.5298, 0.3069], ["O", 0.967, 0.2447, 0.3371], ["B", 0.6524, 0.5514, 0.1333], ["B", 0.9747, 0.8215, 0.6241], ["O", 0.013, 0.4995, 0.4486], ["B", 0.7898, 0.3236, 0.6574], ["O", 0.324, 0.1731, 0.1651], ["Ti", 0.4577, 0.6984, 0.5092], ["N", 0.6409, 0.94, 0.1144], ["B", 0.274, 0.4896, 0.0339], ["O", 0.1361, 0.2698, 0.5158], ["O", 0.949, 0.0959, 0.5163], ["O", 0.9898, 0.4702, 0.831], ["B", 0.6322, 0.8858, 0.5772], ["O", 0.7365, 0.925, 0.5735], ["O", 0.9875, 0.0623, 0.9442], ["B", 0.0715, 0.8062, 0.4184], ["O", 0.6291, 0.6109, 0.7083], ["O", 0.4528, 0.7293, 0.2064], ["O", 0.5653, 0.3326, 0.1376], ["O", 0.4805, 0.5321, 0.8081], ["B", 0.391, 0.1581, 0.8401], ["B", 0.2085, 0.3885, 0.7844], ["O", 0.9897, 0.8414, 0.5098], ["O", 0.3416, 0.2196, 0.9254], ["O", 0.0395, 0.0173, 0.1295], ["B", 0.0531, 0.0828, 0.0368], ["B", 0.8755, 0.6531, 0.6804], ["O", 0.2148, 0.5849, 0.0538], ["O", 0.6421, 0.2582, 0.4079], ["N", 0.3628, 0.0458, 0.82], ["O", 0.564, 0.565, 0.2048], ["B", 0.6984, 0.2376, 0.5057], ["O", 0.6748, 0.1414, 0.5687], ["B", 0.2123, 0.7775, 0.7993], ["O", 0.1506, 0.0853, 0.3564], ["O", 0.5041, 0.645, 0.3772], ["O", 0.1802, 0.8552, 0.4464], ["B", 0.4484, 0.7669, 0.0985], ["O", 0.3477, 0.0638, 0.3273], ["B", 0.915, 0.4547, 0.7474], ["O", 0.1602, 0.3369, 0.6968], ["B", 0.2733, 0.7982, 0.4666], ["O", 0.7027, 0.7489, 0.2707], ["B", 0.6093, 0.3762, 0.0395], ["B", 0.813, 0.1445, 0.1385], ["O", 0.0255, 0.5651, 0.1221], ["O", 0.6464, 0.4825, 0.0421], ["O", 0.8741, 0.2337, 0.1647], ["O", 0.9334, 0.9136, 0.6726], ["O", 0.289, 0.685, 0.4833], ["N", 0.9832, 0.7115, 0.6793], ["O", 0.0748, 0.6918, 0.406], ["B", 0.5446, 0.2006, 0.384], ["B", 0.33, 0.9463, 0.8306], ["N", 0.4935, 0.2004, 0.275], ["O", 0.5501, 0.9748, 0.5719], ["B", 0.6435, 0.0566, 0.1325], ["Ti", 0.6158, 0.2303, 0.8216], ["O", 0.1387, 0.6919, 0.8354], ["N", 0.2931, 0.8398, 0.8601], ["O", 0.3076, 0.4431, 0.7739], ["Ti", 0.053, 0.1751, 0.436], ["Ti", 0.4649, 0.9794, 0.4192], ["O", 0.4719, 0.2137, 0.7788], ["B", 0.876, 0.0467, 0.9535], ["B", 0.7041, 0.9899, 0.8792], ["B", 0.1225, 0.6265, 0.1063], ["N", 0.5942, 0.7724, 0.5841], ["O", 0.8686, 0.6423, 0.3068], ["O", 0.0049, 0.3962, 0.0146], ["O", 0.1723, 0.7925, 0.6906], ["Ti", 0.7172, 0.8957, 0.2521], ["O", 0.7297, 0.096, 0.2069], ["O", 0.5815, 0.9398, 0.3448], ["B", 0.5459, 0.2268, 0.1669], ["B", 0.2324, 0.0265, 0.3089], ["O", 0.1168, 0.7328, 0.1436], ["B", 0.6048, 0.8751, 0.0184], ["B", 0.7788, 0.6626, 0.2451], ["O", 0.1556, 0.3799, 0.8887], ["O", 0.2159, 0.4513, 0.543], ["O", 0.8598, 0.5445, 0.7048], ["Ti", 0.8792, 0.9646, 0.5348], ["O", 0.1264, 0.17, 0.0349], ["N", 0.4982, 0.129, 0.4693], ["O", 0.2301, 0.9359, 0.2435], ["O", 0.813, 0.1037, 0.0319], ["O", 0.8406, 0.9295, 0.3771], ["O", 0.0252, 0.8663, 0.315], ["O", 0.5411, 0.7808, 0.0321], ["O", 0.6343, 0.9042, 0.9121], ["B", 0.3864, 0.1496, 0.2547], ["B", 0.5118, 0.6485, 0.262], ["B", 0.0481, 0.4141, 0.911], ["O", 0.89, 0.3523, 0.7047], ["B", 0.5191, 0.5775, 0.7116], ["O", 0.3463, 0.7963, 0.0602], ["O", 0.7799, 0.3063, 0.544], ["O", 0.8649, 0.8808, 0.1949], ["O", 0.3798, 0.8519, 0.473], ["N", 0.9582, 0.4104, 0.2181], ["O", 0.7848, 0.7133, 0.6424], ["O", 0.6189, 0.3126, 0.9469], ["B", 0.0879, 0.7178, 0.7326], ["B", 0.6705, 0.6963, 0.644], ["O", 0.2556, 0.3915, 0.0896], ["O", 0.698, 0.3089, 0.7229], ["B", 0.3807, 0.4914, 0.8477], ["B", 0.2755, 0.843, 0.9859], ["B", 0.9948, 0.452, 0.1136], ["B", 0.1731, 0.3554, 0.5831], ["Ti", 0.1147, 0.8853, 0.1585], ["Ti", 0.1663, 0.5639, 0.4467], ["O", 0.1857, 0.8999, 0.0193], ["O", 0.6609, 0.0866, 0.8389]]}, "structure_after_r2scan": {"lattice_angstrom": [[11.617, 0.32, 0.495], [0.32, 11.855, -0.358], [0.495, -0.358, 12.298]], "sites_fractional": [["O", 0.8386, 0.9697, 0.8932], ["O", 0.774, 0.5656, 0.16], ["Ti", 0.2646, 0.2316, 0.0568], ["O", 0.3606, 0.4676, 0.9276], ["B", 0.5612, 0.0909, 0.5437], ["Ti", 0.0086, 0.5408, 0.3123], ["O", 0.5726, 0.1299, 0.1104], ["B", 0.9176, 0.8904, 0.3084], ["B", 0.9342, 0.2985, 0.2471], ["O", 0.4658, 0.5898, 0.5986], ["O", 0.1825, 0.5105, 0.3007], ["O", 0.9542, 0.2548, 0.3447], ["B", 0.6702, 0.5304, 0.1328], ["B", 0.9796, 0.8353, 0.6191], ["O", 0.0204, 0.5108, 0.4478], ["B", 0.7674, 0.3494, 0.6501], ["O", 0.3162, 0.1724, 0.1812], ["Ti", 0.4693, 0.6993, 0.5034], ["N", 0.6611, 0.9359, 0.1155], ["B", 0.2717, 0.4769, 0.0088], ["O", 0.1106, 0.2808, 0.523], ["O", 0.9231, 0.109, 0.5165], ["O", 0.9203, 0.411, 0.8413], ["B", 0.6276, 0.8892, 0.5829], ["O", 0.73, 0.9316, 0.5993], ["O", 0.0058, 0.0526, 0.9515], ["B", 0.0757, 0.8057, 0.4152], ["O", 0.6321, 0.6073, 0.694], ["O", 0.4591, 0.7419, 0.2086], ["O", 0.5559, 0.3291, 0.1467], ["O", 0.4759, 0.5189, 0.7775], ["B", 0.4071, 0.1294, 0.8431], ["B", 0.1739, 0.432, 0.7711], ["O", 0.9796, 0.8338, 0.506], ["O", 0.357, 0.1832, 0.9399], ["O", 0.0396, 0.0289, 0.1361], ["B", 0.0602, 0.0841, 0.043], ["B", 0.8889, 0.6737, 0.6988], ["O", 0.2226, 0.5831, 0.0371], ["O", 0.6185, 0.264, 0.4154], ["N", 0.3888, 0.0157, 0.8162], ["O", 0.5681, 0.569, 0.1871], ["B", 0.672, 0.2476, 0.509], ["O", 0.654, 0.1506, 0.5669], ["B", 0.2217, 0.7723, 0.8047], ["O", 0.1379, 0.0853, 0.3634], ["O", 0.5225, 0.6563, 0.3659], ["O", 0.1807, 0.8563, 0.4499], ["B", 0.4588, 0.7678, 0.1007], ["O", 0.3419, 0.0562, 0.3283], ["B", 0.8883, 0.4724, 0.7577], ["O", 0.1192, 0.3875, 0.687], ["B", 0.2765, 0.7967, 0.4687], ["O", 0.713, 0.7429, 0.2472], ["B", 0.6088, 0.3578, 0.0467], ["B", 0.8188, 0.1463, 0.1451], ["O", 0.0358, 0.5573, 0.128], ["O", 0.6703, 0.4513, 0.0473], ["O", 0.8785, 0.2341, 0.1732], ["O", 0.9438, 0.9388, 0.6624], ["O", 0.2964, 0.6827, 0.4786], ["N", 0.9938, 0.735, 0.6808], ["O", 0.0927, 0.6915, 0.3871], ["B", 0.5258, 0.2024, 0.3908], ["B", 0.3522, 0.9192, 0.8336], ["N", 0.481, 0.2012, 0.2857], ["O", 0.5419, 0.9766, 0.564], ["B", 0.6552, 0.0542, 0.1384], ["Ti", 0.6218, 0.2191, 0.8223], ["O", 0.1335, 0.7, 0.8333], ["N", 0.3093, 0.8174, 0.8654], ["O", 0.2838, 0.4674, 0.7535], ["Ti", 0.0332, 0.1857, 0.4413], ["Ti", 0.4565, 0.9775, 0.419], ["O", 0.4792, 0.1934, 0.7796], ["B", 0.8903, 0.0429, 0.9594], ["B", 0.7222, 0.9844, 0.8826], ["B", 0.125, 0.6242, 0.0986], ["N", 0.6, 0.7725, 0.583], ["O", 0.8757, 0.6405, 0.3055], ["O", 0.9792, 0.3994, 0.0171], ["O", 0.1925, 0.7987, 0.7006], ["Ti", 0.7249, 0.8911, 0.2475], ["O", 0.7349, 0.0963, 0.212], ["O", 0.582, 0.9359, 0.34], ["B", 0.5396, 0.225, 0.1794], ["B", 0.2251, 0.0217, 0.3094], ["O", 0.1104, 0.7331, 0.1365], ["B", 0.6225, 0.873, 0.0223], ["B", 0.7915, 0.6483, 0.2394], ["O", 0.1189, 0.4364, 0.875], ["O", 0.221, 0.4461, 0.5251], ["O", 0.8957, 0.5867, 0.7658], ["Ti", 0.8683, 0.9722, 0.5381], ["O", 0.1286, 0.1737, 0.0394], ["N", 0.4805, 0.1291, 0.472], ["O", 0.2263, 0.9333, 0.2379], ["O", 0.8189, 0.108, 0.0371], ["O", 0.8298, 0.927, 0.3855], ["O", 0.0315, 0.8707, 0.3242], ["O", 0.5576, 0.7815, 0.0355], ["O", 0.6485, 0.905, 0.9187], ["B", 0.3778, 0.1462, 0.2645], ["B", 0.5216, 0.6582, 0.2538], ["B", 0.0057, 0.4178, 0.9101], ["O", 0.8495, 0.4236, 0.6654], ["B", 0.5219, 0.5711, 0.6903], ["O", 0.3555, 0.7843, 0.0596], ["O", 0.7431, 0.3255, 0.5439], ["O", 0.8872, 0.8805, 0.2037], ["O", 0.3816, 0.8508, 0.4804], ["N", 0.9719, 0.4057, 0.2211], ["O", 0.7929, 0.7136, 0.6502], ["O", 0.6012, 0.2925, 0.9546], ["B", 0.0956, 0.7365, 0.7349], ["B", 0.6769, 0.6967, 0.6416], ["O", 0.2463, 0.3848, 0.0662], ["O", 0.7056, 0.3055, 0.7343], ["B", 0.3709, 0.4855, 0.8196], ["B", 0.2855, 0.8294, 0.9891], ["B", 0.9957, 0.4482, 0.1163], ["B", 0.1527, 0.3734, 0.5757], ["Ti", 0.1055, 0.8873, 0.1608], ["Ti", 0.1789, 0.5604, 0.4353], ["O", 0.1912, 0.8942, 0.0245], ["O", 0.6819, 0.0777, 0.8359]]}, "run_times": ["r²SCAN and HSE06 on the channel's crystal in our DFT code (8 atoms): 26 s on 16 vCPUs (Intel Xeon).", "melt, quench and vibrations of the glass with PET-MAD, 6 runs (126 atoms): 2,942 to 3,735 s each on 4 vCPUs (AMD EPYC).", "r²SCAN relaxation of the glass in our DFT code, 6 runs (126 atoms): 288 to 784 s each on 16 vCPUs (AMD EPYC, Intel Xeon).", "levels of the glass in our DFT code, once with HSE06 and twice with dielectric-dependent PBE0, 6 runs (126 atoms): 261 to 479 s each on 16 vCPUs (AMD EPYC, Intel Xeon).", "melt and quench of the insulator on the channel with PET-MAD, 10 runs (242 atoms): 743 to 1,336 s each on 16 vCPUs (AMD EPYC, Intel Xeon).", "r²SCAN relaxation of the stack in our DFT code, 10 runs (242 atoms): 150 to 382 s each on 16 vCPUs (AMD EPYC, Intel Xeon)."]}